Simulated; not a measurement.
{"formula": "Li2TaNbO6", "space_group": "R3", "property": "point defect", "of": {"defect": "Ta on Nb's site"}, "method": {"name": "r²SCAN supercell at one k-point, searched from several starting structures in PBEsol, relaxed in VASP, given its energies by single points in our DFT code, corrected for its size, and set against HSE06's band edges, with VASP's changes of energy in a larger supercell of 190 atoms", "program": "VASP 6.6.1 for the supercells' structures, with our DFT code for their energies, our DFT code for the band edges and the permittivity, and pydefect 0.10.1 for the correction", "known_error": "This sort of defect wasn't checked systematically, but donors' levels deeper than 0.1 eV were 0.4 eV from measured ones on average, and anion vacancies' 0.6 eV; formation energies were 0.5 eV off for Schottky and Frenkel pairs, nearly all in halides, and a like calculation of neutral oxygen vacancies was 0.8 eV off; those tests had no larger supercell. All those tests but the oxygen vacancies' had VASP's energies for the supercells, and not our DFT code's. The cells weren't relaxed again in our DFT code, which would usually change the energies only slightly. A capture's relaxation and emission peak are more sensitive to that."}, "notes": ["Charges from +4 to −2 were calculated, in a supercell of 80 atoms whose images lie 10.3 Å apart. There, at one mean-value k-point, away from Γ, VASP relaxed 39 defect structures with PBEsol, and then, with r²SCAN, the best at each charge that the defect held. A relaxation stops, often at its first step in the second functional, once it is predicted to gain under 4 meV more in the first or 8 meV in the second, and that gain is counted. One that runs out of steps may have up to 50 meV left. The size correction (after Kumagai and Oba) uses a static permittivity of 29 to 41 by axis.", "Where Ta has a partly filled d or f shell, its levels are less sure, since r²SCAN misplaces such a shell.", "The remaining notes are on the crystal's structure and ground state.", "In a wide-gap oxide of Ti, V, Nb, Ta, Mo or W, the gap in r²SCAN is typically 0 to 15% below the measured edge of absorption, by our tests."], "structure": {"cell": {"a": 5.136, "c": 13.84}, "sites": [["Li", "3a", 0, 0, 0], ["Li", "3a", 0, 0, 0.4965], ["Ta", "3a", 0, 0, 0.7152], ["Nb", "3a", 0, 0, 0.2159], ["O", "9b", 0.0456, 0.3437, 0.7814], ["O", "9b", 0.0466, 0.7029, 0.2817]], "relaxed_in": "r²SCAN", "starting_structure": "an ordered model of a disordered alloy, made by putting other elements into a structure from the Materials Project or the Crystallography Open Database and relaxing it with the learned potential PET-OMat"}, "values": {"host_band_gap_eV": 5.1, "stable_charges": [4, 0], "further_charges_may_be_stable": true, "transition_levels": [{"charges": "+4/0", "above_valence_band_eV": 0.86, "below_conduction_band_eV": 4.24}], "formation_energy_with_fermi_level_at_valence_band_top_eV": {"+4": -3.48, "+3": -2.53, "+2": -1.58, "0": -0.04}, "formation_energy_with_fermi_level_in_mid_gap_eV": -0.04, "growth_for_these_energies": {"favours_the_defect": "most", "chemical_potentials_from_elements_at_0_K_eV": {"Ta": -8.11, "Nb": -7.36}, "in_equilibrium_with": ["solid LiTaO₃ from the Materials Project"]}, "capture_of_a_carrier": {"charge_before": 4, "captures": "electron", "zero_phonon_line_eV": 4.15, "relaxation_energy_eV": 3.4, "mean_phonon_energy_meV": null, "huang_rhys_factor": null, "classical_barrier_to_nonradiative_capture_eV": null, "emission_peak_if_radiative_eV": null, "emission_width_at_300_K_eV": null}}, "ground_state": {"method": "r²SCAN", "program": "our DFT code", "energy_above_hull_meV_per_atom": 2, "magnetic_order": "none"}, "notes_on_the_results": {"notes": ["Aligned by the mean electrostatic potential, HSE06's valence-band top lies 0.72 eV below r²SCAN's, and its conduction-band bottom 0.34 eV above r²SCAN's, whose gap is 4.03 eV with the supercell's settings. These values leave out spin–orbit coupling, which narrows the ground state's gap by 0.07 eV. Unless it is said below, a deep level stays put while those edges move, so its depth changes by that edge's shift.", "The formation energies and levels are from single points in our DFT code with r²SCAN, at the same k-point, on the structures that VASP relaxed: the perfect cell's and the defect's at charges of +4, +3, +2 and 0, and also as the trapped hole distorts it. The elements' energies are our DFT code's too, as the chemical potentials are. The structures, the spins, the orbitals that decide which states count, the changes in the larger supercell and the relaxation that follows a capture are VASP's. So are r²SCAN's own gap and band edges above, and the energy by which the perfect crystal traps a carrier, which therefore compares only roughly with the energies here.", "With r²SCAN, VASP also relaxed the states that are stable or nearly so in a larger supercell, of 190 atoms whose images lie 13.7 Å apart, and corrected them likewise. That changed their energies by −0.11 eV at +4, +0.01 eV at +3, +0.01 eV at +2, +0.01 eV at +1 with the hole trapped and 0.00 eV at 0. The results include those changes, while the structures, the relaxation that follows a capture and any other state's energy are the first cell's. Counting from the valence-band top, the first cell alone gave (+4/+3) at 0.83 eV; (+3/0) at 0.83 eV.", "The level (+4/0) takes more than one electron at once (negative U), and there the charge +3 lies 0.09 eV higher, +2 lies 0.18 eV higher and +1 lies 0.07 eV higher with its hole self-trapped (and its self-interaction taken out).", "At a charge of 0, it has 6 O at 1.92 to 2.08 Å, where Nb had 6 O at 1.89 to 2.11 Å. At a charge of +4, it has 5 O at 1.83 to 2.15 Å, where Nb had 6 O at 1.89 to 2.11 Å (of which 1 O is now 2.61 Å away), and lies 0.4 Å off the site, and one O atom has moved 1.7 Å off its site.", "At a charge of +2 it or the atoms near it can rearrange, but the best such structure that was found misses being stable by 0.18 eV where it comes nearest: it has 6 O at 1.86 to 2.14 Å, where Nb had 6 O at 1.89 to 2.11 Å, and lies 0.3 Å off the site, and one O atom has moved 1.0 Å off its site.", "These energies put the crystal 2 meV per atom above its competing phases of other formulas, which is within the functional's error, so it is taken as level with them, which narrows the chemical potentials' range or fixes them.", "At a charge of +4 the defect can capture an electron from the conduction-band bottom, which frees 4.15 eV. The atoms then rearrange, by 13.5 amu^½ Å in mass-weighted distance, and give 3.40 eV to phonons, so the emission peaks at 0.76 eV. Of that relaxation, 0.33 eV is the correction for the cell's size, mostly for the ions' polarisation beyond it. The motion and its forces are only those within the cell. An atom moves by 1.5 Å or more, so that distance is too long if a like site lies nearer. By the forces that set off that motion, the phonons' mean energy is 33 meV, and so the Huang–Rhys factor is 102. That makes the band 0.79 eV wide at half its height in the cold, and 1.05 eV at 300 K. The two states' parabolas cross 0.04 eV up, which is the classical barrier to capture without light. Any error in HSE06's gap passes into these energies. This capture is at the level (+4/+3), 0.95 eV above the valence-band top and 4.15 eV below the conduction-band bottom. That isn't among the levels above, since the state at a charge of +3 misses being stable by 0.09 eV where it comes nearest. In that state, with one unpaired electron and 74% of the atoms' spin on two O, it has 6 O at 1.84 to 2.23 Å, where Nb had 6 O at 1.89 to 2.11 Å, and lies 0.4 Å off the site, and one O atom has moved 1.3 Å off its site. One pair of parabolas doesn't describe so long a move, so the phonons' energy, the Huang–Rhys factor and the barrier can't be trusted. By these energies so much of what the capture frees goes to phonons that it would hardly give light, so its peak and width are only for information. The electron is taken from its band's edge, though by this method it first traps itself in this crystal, by 0.50 eV, which would lower the zero-phonon line by as much. In our tests in GaN, this method's emission peaks were 0.15 to 0.9 eV too low.", "With the Fermi level at the valence-band top, the formation energy is −0.83 eV at a charge of +1. By these runs that charge is never stable.", "O₂ is taken as no richer than at 1000 K and 1 bar, and all else is at 0 K. With the Fermi level less than 0.87 eV above the valence-band top its energy is below zero, so it would form until it had pushed the Fermi level back. When neutral it costs about nothing, so it mixes freely with the host.", "By this method, the last hole at a charge of +4 is bound hardly more deeply, if at all, than one that traps itself in the perfect crystal, which gains 0.75 eV with its self-interaction avoided. So it may belong or pass to the host, and that charge may not be stable. An electron that might trap itself beside it wasn't sought. This Ta has no valence electron left to give once the defect's charge is 0, so at +4 the further holes are on the host's atoms, some of which may have formed a new bond. Only the nearest neighbours are listed, so longer bonds may be left out. In such a compound of Nb and Ta, HSE06's gap may be too wide as well as too narrow, and the levels' depths err with it. The edges' error also passes into the formation energies of charged states, and of those with a shallow or localised carrier."]}, "run_times": {"this_property": ["Our DFT code, r²SCAN single point, 7 runs: from 5 s (10 atoms, 98 k-points) to 52 s (80 atoms, 1 k-point, spin-polarised, charged cell) on 4 vCPUs, summing to 2.9 min.", "Our DFT code, HSE06 single point with band energies (10 atoms, 4×4×4 k-mesh, bands at 6 k-points): 18 s on 16 vCPUs (AMD EPYC).", "Our DFT code, r²SCAN single point with band energies, 2 runs (10 atoms, 6×6×6 k-mesh): 12 s (bands at 4 k-points) and 20 s (bands at 18 k-points) on 4 vCPUs (Intel Xeon).", "Our DFT code, r²SCAN DFPT Γ-point phonons, permittivity and Born charges with their ground state (10 atoms, 98 k-points, further k-points of its own for the field's response): 14 s on 16 vCPUs (AMD EPYC).", "pydefect, finite-size charge corrections, 51 runs: 1 to 4 s each on 4 vCPUs, summing to 1.9 min.", "Its runs, timed or not, include those on the perfect crystal, and any on an element, but not those behind its hull of competing phases."]}}